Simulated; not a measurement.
{"formula": "Cs2MgH4", "space_group": "Pnma", "property": "band gap under pressure", "method": {"name": "r²SCAN, from cells of slightly less and more volume with the shape and atoms relaxed, at 0 K", "program": "dft", "known_error": "In our tests of r²SCAN on nine mostly stiff crystals without moments, the gap's dE/d ln V was on average 1.0 eV from the measured one and its dE/dP 7 meV per GPa, though a soft crystal's error per GPa can be many times that."}, "notes": ["The remaining notes are on the crystal's structure and ground state.", "The gap in r²SCAN is typically 20 to 30% too narrow, by our tests."], "caution": "Some of these results are doubtful; see the notes after them.", "values": {"gap_slope_with_pressure_meV_per_GPa": 22.5, "gap_slope_with_log_volume_eV": -0.28, "least_direct_gap_slope_with_log_volume_eV": -0.41, "hydrostatic_bulk_modulus_GPa": 12.6}, "structure": {"cell": {"a": 8.62, "b": 6.563, "c": 11.546}, "sites": [["Cs", "4c", 0.0139, 0.25, 0.1944], ["Cs", "4c", 0.3417, 0.25, 0.9078], ["Mg", "4c", 0.2666, 0.25, 0.5808], ["H", "4c", 0.1929, 0.25, 0.43], ["H", "4c", 0.4804, 0.25, 0.5902], ["H", "8d", 0.1873, 0.02, 0.6509]], "relaxed_in": "r²SCAN", "starting_structure": "a measured one, of the deuterated compound, from the Crystallography Open Database"}, "ground_state": {"method": "r²SCAN", "program": "dft", "energy_above_hull_meV_per_atom": 6, "band_gap_eV": 4.3, "magnetic_order": "none"}, "notes_on_the_results": {"notes": ["With 2% less and more volume (steps of 0.02 in ln V), and the shape and atoms relaxed, the pressure changes by +0.26 and −0.24 GPa, which is a bulk modulus of 12.6 GPa. Each 1% of volume changes a by 0.27%, b by 0.35% and c by 0.37%.", "The r²SCAN gap changes by +3 meV when squeezed and by −9 meV when stretched, so dE/d ln V is −0.28 eV and dE/dP is 22.5 meV per GPa. The two sides differ, so that slope is rough.", "The least direct gap changes by +7 meV when squeezed and by −9 meV when stretched, so its dE/d ln V is −0.41 eV and its dE/dP is 32.4 meV per GPa.", "A slope of under 1 eV in the volume is within the method's error, so even its sign is unsure."]}, "run_times": {"this_property": ["r²SCAN relaxation in a fixed cell, 6 runs (28 atoms, 72 k-points): from 12 s to 16 s (both of those: 3 steps) on 16 vCPUs (AMD EPYC), summing to 83 s.", "r²SCAN single point with band energies, 3 runs (28 atoms, 18 k-points, bands at 37 k-points): 13 to 17 s each on 16 vCPUs (AMD EPYC), summing to 44 s.", "Together these used 34 vCPU-minutes."]}}